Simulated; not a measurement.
{"formula": "SrRh2Al10", "space_group": "Cmcm", "property": "plasma frequency and Fermi velocity", "method": {"name": "r²SCAN", "program": "The DFT code and BoltzTraP2 26.3.1", "known_error": "In our tests on 28 metals, its plasma frequencies missed the measured ones by 13% in the median and were mostly too high, most of all in the magnets Fe and FeSn, at 1.7 and 2.6 times the measured."}, "notes": ["BoltzTraP2 interpolated the bands from 1547 irreducible k-points. The sums over the Fermi surface are at 300 K, without spin–orbit coupling. The plasma frequency is Drude's, unscreened. All electrons are taken to have one mean free path λ, which isn't calculated. Correlations that make electrons heavier are left out."], "values": {"plasma_frequency_eV": 2.77, "rms_fermi_velocity_1e5_m_per_s": 5.73, "resistivity_times_mean_free_path_1e-16_ohm_m2": 38.4, "lowest_plasma_frequency_eV": 2.61, "highest_plasma_frequency_eV": 2.85, "resistivity_times_mean_free_path_along_best_axis_1e-16_ohm_m2": 37.3, "resistivity_times_mean_free_path_along_worst_axis_1e-16_ohm_m2": 39.9}, "structure": {"cell": {"a": 9.096, "b": 10.348, "c": 9.139}, "sites": [["Sr", "4c", 0, 0.1223, 0.25], ["Rh", "8d", 0.25, 0.25, 0], ["Al", "8e", 0.2268, 0, 0], ["Al", "8f", 0, 0.1628, 0.6021], ["Al", "8f", 0, 0.3802, 0.0543], ["Al", "8g", 0.1464, 0.6268, 0.25], ["Al", "8g", 0.2285, 0.3655, 0.25]], "relaxed_in": "r²SCAN", "starting_structure": "a calculated one from the Alexandria database"}, "ground_state": {"method": "r²SCAN", "program": "dft", "energy_above_hull_meV_per_atom": 0, "magnetic_order": "none"}, "notes_on_the_results": {"notes": ["The plasma frequency is 2.85 eV along c, 2.85 along a and 2.61 along b, with a root mean square of 2.77. On their own k-mesh, these sums have 0.15 states per eV and atom at the Fermi level.", "The resistivity times λ is 37.3 × 10⁻¹⁶ Ω m² along c, 38.1 along a and 39.9 along b, with a harmonic mean of 38.4."]}, "run_times": {"this_property": ["r²SCAN single point with band energies, 10 runs (26 atoms, 108 k-points): from 14 s (bands at 42 k-points) to 53 s (bands at 773 k-points) on 16 vCPUs (AMD EPYC), summing to 5.7 min.", "BoltzTraP2, band interpolation and Boltzmann transport, 5 runs (26 atoms, 6 bands): from 3 s (42 irreducible k-points) to 14 s (1,547 irreducible k-points) on 4 vCPUs (AMD EPYC), summing to 28 s.", "Together these used 92 vCPU-minutes."]}}